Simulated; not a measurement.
{"formula": "C30H32N6NiO4P2S4", "space_group": "P-1", "property": "Bader charges", "method": {"name": "r²SCAN+rVV10, with Bader's analysis of the density", "program": "our DFT code", "known_error": "In our tests on over 100 crystals, our DFT code's and VASP's mean charges of an element differed by 0.01 e in the median, and by about 0.3 e at most, in perchlorates, where our DFT code's match a calculation with all the electrons."}, "notes": ["Sites are numbered by element in the order of the structure's list, and are given only where an element's atoms differ by 0.05 e or more.", "A Bader charge is not an oxidation state: in a salt it's usually smaller, and in an alloy it also counts how the atoms share the space.", "Our own script averages the atoms' charges, and gives any maximum of the density on a bond between two like atoms of a non-metal or metalloid to those atoms.", "The remaining notes are on the crystal's structure and ground state.", "Without a U, the gap in r²SCAN+rVV10 of a compound with moments on an open d shell can be several times too narrow.", "r²SCAN+rVV10 can choose the wrong magnetic order, or give one to a crystal that really has none."], "caution": "The crystal's structure or ground state is in some doubt; see the notes after the results.", "structure": {"cell": {"a": 6.817, "b": 10.503, "c": 12.785, "alpha": 67.28, "beta": 86.05, "gamma": 88.33}, "sites": [["N", "2i", 0.1093, 0.5778, 0.4051], ["N", "2i", 0.1652, 0.1665, 0.8782], ["N", "2i", 0.1987, 0.5058, 0.497], ["H", "2i", 0.0469, 0.5007, 0.8406], ["H", "2i", 0.0729, 0.7626, 0.2188], ["H", "2i", 0.1011, 0.9446, 0.4003], ["H", "2i", 0.0597, 0.2113, 0.4159], ["H", "2i", 0.0986, 0.3603, 0.0516], ["H", "2i", 0.148, 0.4447, 0.2529], ["H", "2i", 0.1965, 0.5507, 0.1076], ["H", "2i", 0.2881, 0.3018, 0.1484], ["H", "2i", 0.2986, 0.809, 0.619], ["H", "2i", 0.3218, 0.659, 0.5847], ["H", "2i", 0.3429, 0.6453, 0.7273], ["H", "2i", 0.3712, 0.7164, 0.191], ["H", "2i", 0.3861, 0.8578, 0.4299], ["H", "2i", 0.4212, 0.1112, 0.9621], ["H", "2i", 0.4565, 0.9831, 0.7491], ["H", "2i", 0.4789, 0.4319, 0.6289], ["Ni", "1a", 0, 0, 0], ["C", "2i", 0.0556, 0.0745, 0.5924], ["C", "2i", 0.0825, 0.2509, 0.7848], ["C", "2i", 0.0882, 0.429, 0.5905], ["C", "2i", 0.1065, 0.4657, 0.1669], ["C", "2i", 0.1369, 0.34, 0.1384], ["C", "2i", 0.1431, 0.1625, 0.4905], ["C", "2i", 0.1674, 0.0075, 0.6865], ["C", "2i", 0.1888, 0.3476, 0.6925], ["C", "2i", 0.346, 0.1863, 0.4809], ["C", "2i", 0.3584, 0.1801, 0.8849], ["C", "2i", 0.373, 0.7098, 0.6381], ["C", "2i", 0.3684, 0.0327, 0.6766], ["C", "2i", 0.3904, 0.3601, 0.6996], ["C", "2i", 0.4582, 0.1222, 0.5747], ["C", "2i", 0.4739, 0.2767, 0.7988], ["P", "2i", 0.0446, 0.8948, 0.8172], ["O", "2i", 0.0091, 0.2316, 0.2167], ["O", "2i", 0.4191, 0.2724, 0.3777], ["S", "2i", 0.2005, 0.0157, 0.1483], ["S", "2i", 0.2173, 0.8373, 0.9476]], "relaxed_in": "r²SCAN+rVV10", "starting_structure": "a measured one from the Crystallography Open Database"}, "values": {"mean_charges_e": {"N": -0.84, "H": 0.06, "Ni": 1.01, "C": 0.18, "P": 2.66, "O": -1.26, "S": -0.95}, "charges_of_unlike_sites_e": {"N1": -0.6, "N2": -1.32, "N3": -0.6, "H1": 0.0, "H2": 0.12, "H3": 0.06, "H4": 0.08, "H5": 0.04, "H6": 0.03, "H7": 0.04, "H8": 0.05, "H9": 0.05, "H10": 0.04, "H11": 0.06, "H12": 0.08, "H13": 0.05, "H14": 0.11, "H15": 0.1, "H16": 0.12, "C1": -0.03, "C2": 0.57, "C3": 1.03, "C4": -0.01, "C5": 0.44, "C6": -0.03, "C7": -0.69, "C8": 0.01, "C9": 0.53, "C10": 0.53, "C11": 0.45, "C12": -0.02, "C13": -0.02, "C14": -0.02, "C15": 0.0, "O1": -1.35, "O2": -1.16}, "mean_basin_volumes_Å3": {"N": 14.0, "H": 6.5, "Ni": 10.2, "C": 10.0, "P": 6.5, "O": 14.9, "S": 30.8}}, "ground_state": {"method": "r²SCAN+rVV10", "program": "our DFT code", "energy_above_hull_meV_per_atom": 262, "magnetic_order": "ferromagnetic", "kind_of_order_is_decided_in_this_method": false}, "notes_on_the_results": {"notes": ["The basins leave out 5% of the cell, where the density is under 0.001 electrons per bohr³.", "The remaining notes are on the crystal's structure and ground state.", "The magnetic order is undecided, since the lowest states are too close to rank with confidence.", "The gap depends on the order: in r²SCAN+rVV10 and on the same k-points, another state, with opposed spins and no net moment, has a gap that is 0.05 eV wider."]}, "run_times": {"this_property": ["Our DFT code, r²SCAN+rVV10 single point with Bader charges (79 atoms, 54 k-points, spin-polarised): 3.1 min on 16 vCPUs (AMD EPYC)."]}}